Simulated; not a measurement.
{"material": "Pm-3m LuMg(100) on Cmcm ZrSi₂(010)", "family": "joints between two conductors", "design": {"substrate": "ZrSi2", "film": "LuMg", "fit": 1}, "method": "One abrupt interface between two stoichiometric slabs in vacuum, at 0 K, with the film strained to the substrate. Indices are on the axes of each space group's standard setting. Each crystal was relaxed beforehand in r²SCAN+rVV10 in VASP. The learned potential PET-MAD ranked its faces and endings, and with D3 chose the arrangement, and but for magnetic metals and some other magnets set the film's thinning and inner displacements and each slab's far face, which DFT holds as they are. r²SCAN+rVV10 in our DFT code (PAW, 480 eV, dipole correction) relaxed up to 6 Å on each side of the interface, and the same atoms of each slab alone, for up to three pairs of endings. The values are those of the pair with the highest work of separation less the cost of its two cuts, which is the potential's less what the bare slabs gain in DFT.", "check_against_measurements": {"summary": "The works were compared with published values for 30 pairs. The 6 pairs of solid elements, whose values rest on estimated surface energies, were 0.27 J/m² off (root mean square), but the 24 of a metal on a carbide, nitride or boride, mostly measured as liquid drops and then raised by 28% (the median by which the solid metals' calculated surface energies exceed their liquids' measured surface tensions), were 1.3 J/m² too high on average, and their differences hardly beat predicting none (1.15 against 1.26 J/m²). The work functions of 41 faces, nearly all of elements, were 0.31 eV off, and 0.11 eV too low on average. Works between other compounds, and the distance, are unchecked. About a fifth of the library was added after this comparison: most of its magnets, ordered alloys and semimetals, every crystal of over 24 atoms, and those with Pr, Nd or a noble gas.", "properties": {"work of separation": {"bar": "missed, with an error in a change of 1.18 J/m², against a bar of 0.45 and 1.44 for predicting no change", "least_change_taken_as_resolved": "1.45 J/m²"}, "contact potential": {"bar": "missed, with an error in a change of 0.41 eV, against a bar of 0.30 and 0.82 for predicting no change", "least_change_taken_as_resolved": "0.45 eV"}}}, "known_limit": "Where our DFT code holds a lanthanide's 4f shell in the core, it uses pslibrary's PAW files with an added f projector. That projector was set by agreement with VASP, so a repeat in VASP isn't wholly independent.", "warnings": ["The 4f electrons of Lu are held in the core, as for a trivalent atom, by pslibrary's PAW files with an added f projector that was set by agreement with VASP.", "Nothing tests how far the two crystals would react in time, or whether this interface could be grown. Other faces, endings or oxygen contents can give very different values."], "substrate": {"formula": "ZrSi2", "space_group": "Cmcm", "lattice_lengths_A": [3.682, 14.811, 3.664], "face": "(010)", "cells_in_the_ending": 1, "outer_planes_before_relaxing": "Si₂, Zr at 2.1 Å, Si at 2.9 Å", "on_the_relaxed_bare_face": "each element's outermost atom lies at a depth of 0.0 Å for Si and 2.3 Å for Zr", "bare_work_function_eV": 5.44}, "film": {"formula": "LuMg", "space_group": "Pm-3m", "lattice_lengths_A": [3.71, 3.71, 3.71], "face": "(100)", "cells_in_the_ending": 1, "outer_planes_before_relaxing": "Lu, Mg at 1.9 Å", "on_the_relaxed_bare_face": "each element's outermost atom lies at a depth of 0.0 Å for Lu and 1.8 Å for Mg", "note": "The lattice lengths are the unstrained crystal's, and the bare levels the strained film's.", "bare_work_function_eV": 3.22}, "fit": "1 cell of LuMg(100) on 1 of ZrSi₂(010), with [001] along [001], in 13.5 Å² and 20 atoms; the film is strained by −0.7% and −1.2% in the plane and +1.1% along its normal", "values": {"work_of_separation_J_per_m2": 4.19, "shortest_distance_across_A": 2.87, "contact_potential_eV": -2.22}, "standard_errors": {}, "definitions": {"work_of_separation_J_per_m2": "The energy to part the interface into two relaxed slabs, with the film still strained.", "shortest_distance_across_A": "The shortest distance between an atom of the substrate and one of the film.", "contact_potential_eV": "The film's work function less the substrate's, on the bare faces that join."}, "search": ["the learned potential PET-MAD, with D3's dispersion, relaxed 48 placings of 6 pairs of endings, and has a work of separation of 3.97 J/m² for this one", "ZrSi₂ ends, before relaxing and in one cell of its face, in Si₂, Zr at 2.1 Å, Si at 2.9 Å", "LuMg ends, before relaxing and in one cell of its face, in Lu, Mg at 1.9 Å"], "other_endings": ["in the same DFT with ZrSi₂ ending in Zr, Si at 0.8 Å, Si at 2.3 Å, which ranks 0.60 J/m² behind: contact potential −0.14 eV and work of separation 3.62 J/m², with a bare work function of 3.36 eV for ZrSi₂ and Lu–Si nearest across (its joined cell's furthest atom, of Zr, moved 0.09 Å)", "in the same DFT with ZrSi₂ ending in Si, Zr at 0.8 Å, Si₂ at 2.9 Å, which ranks 0.80 J/m² behind: contact potential −0.99 eV and work of separation 3.27 J/m², with a bare work function of 4.20 eV for ZrSi₂ and Lu–Zr nearest across (its joined cell's furthest atom, of Si, moved 0.62 Å)"], "bonding": "shortest distance across 2.87 Å (Lu–Si, the film's atom first); contacts within 1.17 times their covalent radii and 0.7 Å of both atoms' shortest: Lu–Si 29.7 per nm² at 2.87–2.88 Å", "structure": {"cell_A": [[3.664, 0.0, 0.0], [0.0, 3.682, 0.0], [0.0, 0.0, 40.96]], "symbols": "Zr Si Si Zr Si Si Zr Si Si Zr Si Si Mg Lu Mg Lu Mg Lu Mg Lu", "substrate_atoms": 12, "positions_from_the_learned_potential_A": [[2.74, 3.68, 6.58], [0.91, 1.84, 6.92], [2.75, 1.84, 8.61], [0.91, 3.68, 9.52], [0.92, 1.84, 11.63], [2.75, 0.0, 11.63], [2.75, 1.84, 13.77], [0.92, 0.0, 14.56], [2.75, 0.0, 16.12], [0.92, 1.84, 16.87], [0.92, 0.0, 19.03], [2.76, 1.84, 19.04], [0.92, 1.83, 34.38], [2.75, 3.68, 32.45], [0.92, 1.83, 30.58], [2.75, 3.68, 28.75], [0.92, 1.84, 26.87], [2.75, 3.68, 25.03], [0.92, 1.84, 23.21], [2.75, 0.0, 21.26]], "relaxed_positions_A": [[2.74, 3.68, 6.58], [0.91, 1.84, 6.92], [2.75, 1.84, 8.61], [0.91, 3.68, 9.52], [0.92, 1.84, 11.63], [2.75, 0.0, 11.63], [2.75, 1.84, 13.77], [0.92, 0.0, 14.56], [2.75, -0.0, 16.1], [0.92, 1.84, 16.86], [0.92, -0.0, 19.05], [2.75, 1.84, 19.07], [0.92, 1.84, 34.38], [2.75, 3.68, 32.46], [0.92, 1.84, 30.59], [2.75, 3.68, 28.75], [0.92, 1.84, 26.88], [2.75, 3.68, 25.02], [0.92, 1.84, 23.19], [2.75, -0.0, 21.27]], "largest_force_eV_per_A": 0.052}, "run_times": ["structure search with the learned potential PET-MAD and D3 (20 atoms): 58 s on 16 vCPUs (AMD EPYC).", "r²SCAN+rVV10 relaxation of a slab in our DFT code, 4 runs (8 to 20 atoms): 27 to 87 s each on 16 vCPUs (AMD EPYC, Intel Xeon).", "r²SCAN+rVV10 single point of a slab in our DFT code, 4 runs (8 to 20 atoms): 21 to 93 s each on 16 vCPUs (AMD EPYC, Intel Xeon).", "r²SCAN+rVV10 relaxation of a slab in our DFT code, 3 runs (12 atoms): 24 to 39 s each on 16 vCPUs (AMD EPYC).", "r²SCAN+rVV10 single point of a slab in our DFT code, 3 runs (12 atoms): 7 to 18 s each on 16 vCPUs (AMD EPYC)."]}